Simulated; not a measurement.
{"formula": "C12H28N2O4Pd", "space_group": "P-1", "property": "point defect", "of": {"defect": "H vacancy", "site": ["H", "2i", 0.3609, 0.1802, 0.804]}, "method": {"name": "r²SCAN+rVV10 supercell at one k-point, searched from several starting structures in PBEsol, corrected for its size, and set against HSE06's band edges", "program": "VASP 6.6.1, with our DFT code for the band edges and the permittivity, and pydefect 0.10.1 for the correction"}, "notes": ["The remaining notes are on the crystal's structure and ground state.", "In a crystal of molecules, the gap in r²SCAN+rVV10 was typically 35 to 45% narrower than by G₀W₀ in our tests."], "caution": "Some of these results are doubtful; see the notes after them.", "values": {"stable_charges": null, "transition_levels": null, "formation_energy_with_fermi_level_at_valence_band_top_eV": null, "formation_energy_with_fermi_level_in_mid_gap_eV": null}, "structure": {"cell": {"a": 6.75, "b": 7.956, "c": 8.272, "alpha": 65.97, "beta": 84.53, "gamma": 80.13}, "sites": [["N", "2i", 0.0754, 0.2669, 0.8866], ["H", "2i", 0.036, 0.5173, 0.6661], ["H", "2i", 0.0513, 0.3145, 0.6223], ["H", "2i", 0.0107, 0.3225, 0.9754], ["H", "2i", 0.1449, 0.8676, 0.4684], ["H", "2i", 0.2974, 0.0184, 0.4884], ["H", "2i", 0.3268, 0.4055, 0.8071], ["H", "2i", 0.2894, 0.7364, 0.2391], ["H", "2i", 0.3034, 0.543, 0.1826], ["H", "2i", 0.3014, 0.51, 0.4081], ["H", "2i", 0.3141, 0.2699, 0.1349], ["H", "2i", 0.3609, 0.1802, 0.804], ["H", "2i", 0.3415, 0.0429, 0.1398], ["H", "2i", 0.3859, 0.775, 0.5574], ["H", "2i", 0.5413, 0.1761, 0.0568], ["Pd", "1a", 0, 0, 0], ["C", "2i", 0.0125, 0.6196, 0.2879], ["C", "2i", 0.1641, 0.8393, 0.7345], ["C", "2i", 0.2399, 0.6011, 0.2786], ["C", "2i", 0.2552, 0.8795, 0.5505], ["C", "2i", 0.2953, 0.2627, 0.8792], ["C", "2i", 0.3782, 0.1831, 0.0635], ["O", "2i", 0.1378, 0.6784, 0.8329], ["O", "2i", 0.1191, 0.9838, 0.772]], "relaxed_in": "r²SCAN+rVV10", "starting_structure": "a measured one from the Crystallography Open Database"}, "ground_state": {"method": "r²SCAN+rVV10", "program": "our DFT code", "energy_above_hull_meV_per_atom": 95, "magnetic_order": "none"}, "notes_on_the_results": {"notes": ["Charges from +3 to −1 were calculated, in a supercell of 94 atoms whose images lie 8.8 Å apart. There, at one mean-value k-point, away from Γ, VASP relaxed nine defect structures with PBEsol, and then, with r²SCAN+rVV10, the best at each charge that the defect held. A relaxation stops, often at its first step in the second functional, once it is predicted to gain under 4 meV more in the first or 8 meV in the second, and that gain is counted. One that runs out of steps may have up to 50 meV left. The size correction (after Kumagai and Oba) uses a static permittivity of 2.8 to 3.2 by axis. Of three sites it is on the one that is lowest at a charge of +1, by 1.48 and 2.48 eV in PBEsol. Its other charges were started only there, and on another site its levels may differ. Of the 14 sites that H has, only three were calculated.", "The band edges are HSE06's, by our DFT code, 4.8 eV apart. Aligned by the mean electrostatic potential, HSE06's valence-band top lies 0.92 eV below r²SCAN+rVV10's, and its conduction-band bottom 0.69 eV above r²SCAN+rVV10's, whose gap is 3.18 eV with the supercell's settings. Unless it is said below, a deep level stays put while those edges move, so its depth changes by that edge's shift.", "The defect's levels aren't settled, since at a charge of −1 the whole cell rearranged. Started from the same rearrangement, the perfect supercell gains nothing that matters in PBEsol, so the rearrangement is the defect's own, and reaches too far for this cell.", "The study goes on without counting those runs of the defect, so none of the numbers below is settled. That leaves no calculated state at a charge of −1, though one there may be stable. It may lie far lower, so any formation energy below may be far too high, and any charge beyond those that were calculated is a guess. As the Fermi level rises through the gap, the defect's charge goes from +1 to 0. (+1/0) lies 2.23 eV above the valence-band top and 2.55 eV below the conduction-band bottom. A missing state could only deepen the donor level.", "At a charge of +1, its nearest C (at first 1.09 Å away) moves about 0.45 Å outwards, and one H and one O have formed a bond of 0.99 Å. At a charge of 0, with one unpaired electron and 73% of the atoms' spin on one C and one Pd, one H atom nearby moves 1.6 Å, into the empty site (so that the vacancy is then on that atom's site), and then has 1 C at 1.08 Å, while 2 other H atoms move 1.1 to 1.3 Å.", "Formation energy, not settled: 1.48 eV with the Fermi level in mid-gap (−0.75 eV at the valence-band top and 1.48 eV at the conduction-band bottom), with a chemical potential, counted from the element at 0 K, of −0.32 eV for H, in equilibrium with elemental C, solid CH₄ from the Materials Project, solid H₂O from the Materials Project and solid NH₃·H₂O. By these energies the crystal can't form from H₂, N₂ and O₂ at 1000 K and 1 bar (−0.71 eV for H, −1.03 eV for N and −1.10 eV for O), so, of the growths that its competing phases allow, the one that needs the least of those gases is taken, whether or not it is the best. Where the energy is below zero, the defect would form until it had moved the Fermi level. These energies put the crystal 95 meV per atom above its competing phases of other formulas, so it is taken as level with them, which narrows the chemical potentials' range or fixes them.", "At a charge of +1 the defect can capture an electron from the conduction-band bottom, which frees 2.55 eV. Its luminescence isn't settled, since its levels aren't, so these numbers are only for information. The atoms then rearrange, by 4.6 amu^½ Å in mass-weighted distance, and give 1.19 eV to phonons, so the emission peaks at 1.36 eV. Of that relaxation, 0.09 eV is the correction for the cell's size, mostly for the ions' polarisation beyond it. The motion and its forces are only those within the cell. An atom moves by 1.5 Å or more, so that distance is too long if a like site lies nearer. By the forces that set off that motion, the phonons' mean energy is 52 meV, and so the Huang–Rhys factor is 23. That makes the band 0.59 eV wide at half its height in the cold, and 0.67 eV at 300 K. The two states' parabolas cross 0.39 eV up, which is the classical barrier to capture without light. Any error in HSE06's gap passes into these energies.", "At a charge of −1 at least one starting structure didn't settle, or rearranged the whole cell, and is left out.", "These further numbers aren't settled. A state at a charge of −1 isn't counted, since the whole cell rearranged. If it is counted, then by r²SCAN+rVV10's own states, at +1, 0 and −1, (0/−1) lies 1.05 eV below the conduction-band bottom.", "At a charge of 0 the vacancy has moved from the site that is named to a neighbouring one, which may be of another kind. Only the nearest neighbours are listed, so longer bonds may be left out.", "The remaining notes are on the crystal's structure and ground state.", "Its volume ends 10% smaller than in the measured structure from which it began. The calculation leaves out thermal and zero-point expansion."], "on_the_method": {"known_error": "This sort of defect wasn't checked systematically, but donors' levels deeper than 0.1 eV were 0.4 eV from measured ones on average, and anion vacancies' 0.6 eV; formation energies were 0.5 eV off for Schottky and Frenkel pairs, nearly all in halides, and a like calculation of neutral oxygen vacancies was 0.8 eV off."}}, "run_times": {"this_property": ["Our DFT code, r²SCAN single point, 2 runs (47 atoms): 7 s (30 k-points) and 11 s (120 k-points) on 16 vCPUs (AMD EPYC).", "Our DFT code, r²SCAN single point with band energies, 3 runs (47 atoms): from 12 s (30 k-points, bands at 114 k-points) to 19 s (60 k-points, bands at 4 k-points) on 16 vCPUs, summing to 46 s.", "Our DFT code, HSE06 single point with band energies (47 atoms, 18 k-points, bands at 4 k-points): 3.2 min on 16 vCPUs (Intel Xeon).", "Our DFT code, r²SCAN DFPT Γ-point phonons, permittivity and Born charges with their ground state (47 atoms, 30 k-points, further k-points of its own for the field's response): 88 s on 16 vCPUs (Intel Xeon).", "pydefect, finite-size charge corrections, 12 runs: 2 to 4 s each on 4 vCPUs, summing to 31 s.", "Its runs, timed or not, include those on the perfect crystal, and any on an element, but not those behind its hull of competing phases."]}}